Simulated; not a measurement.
{"formula": "La2MnIr3As4", "space_group": "P-4m2", "property": "magnetic ground state among collinear orders", "method": {"name": "r²SCAN", "program": "dft", "known_error": "On metals of V to Ni other than oxides and halides in our tests, it told rightly whether a magnet has a net moment or is an antiferromagnet in 82 of 96, made strong magnets' net moments 14% too large on average, and gave moments to 13 of 22 that have no magnetic order. Its competing phases and elements may have used any of our builds. Put on one zero, their energies agreed within 0.13 meV per atom in nine of ten, but about one magnetic run in fifty ended in another state."}, "notes": ["The moments are spins alone, and a site's is that within a sphere whose radius is about 0.4 of its atom's shortest bond.", "A label such as As3 counts that element's sites, in the structure's order.", "The values with spin–orbit coupling rest on a further run, with no atom moved and the spins started along c. All the others leave it out.", "Plain r²SCAN's moments in the antiferromagnetic metals that we tested were about right where the measured ones are large, but 1 to 2 μB too high where those are about 2 μB or less. Plain r²SCAN also gives moments, small or large, to many metals that have no magnetic order."], "caution": "Some of these results are doubtful; see the notes after them.", "structure": {"cell": {"a": 4.348, "c": 10.078}, "sites": [["La", "2g", 0, 0.5, 0.2582], ["Mn", "1a", 0, 0, 0], ["Ir", "1b", 0.5, 0.5, 0], ["Ir", "2g", 0, 0.5, 0.6134], ["As", "1c", 0.5, 0.5, 0.5], ["As", "1d", 0, 0, 0.5], ["As", "2g", 0, 0.5, 0.8618]], "relaxed_in": "r²SCAN", "starting_structure": "a calculated one from the Alexandria database"}, "values": {"magnetic_order": "antiferromagnetic", "kind_of_order_is_decided_in_this_method": true, "net_moment_μB_per_formula_unit": 0.0, "site_moments_μB": {"Mn": [3.8, -3.8], "As3": [0.03, -0.03, 0.0]}, "with_spin_orbit": {"sizes_of_spin_moments_μB": {"Mn": 3.79}}, "without_it_on_the_same_k_points": {"sizes_of_spin_moments_μB": {"Mn": 3.79}}, "list_of_orders": [{"order": "the ground state's order (spins opposed in half of the Mn–Mn pairs at 4.36 Å and all at 10.04 Å)", "energy_meV_per_magnetic_atom": -27}, {"order": "spins opposed in all of the Mn–Mn pairs at 4.36 Å and none at 10.04 Å", "energy_meV_per_magnetic_atom": -27}, {"order": "spins opposed in half of the Mn–Mn pairs at 4.36 Å and none at 10.04 Å", "energy_meV_per_magnetic_atom": -26}, {"order": "spins opposed in all of the Mn–Mn pairs at 4.36 Å and all at 10.04 Å", "energy_meV_per_magnetic_atom": -24}, {"order": "parallel spins", "energy_meV_per_magnetic_atom": 0}]}, "ground_state": {"method": "r²SCAN", "program": "dft", "energy_above_hull_meV_per_atom": 85}, "notes_on_the_results": {"notes": ["By their coarse meshes of k-points, the list's energies can be several meV off.", "Spins are opposed in half of the Mn–Mn pairs at 4.35 Å and in all at 6.15 Å. The spins form alternating (101) layers, 4.0 Å apart.", "This is the lowest state found from six collinear starts. The list's distances and energies, per Mn, are from rougher runs with fewer k-points, on the structure relaxed from parallel spins. With the two compared states relaxed and with the full k-points, this state lies 35 meV per Mn below parallel spins. The list leaves out further states, from +12.1 up."]}}